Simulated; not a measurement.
{"formula": "YCu3S3", "space_group": "R-3", "property": "effective masses", "method": {"name": "r²SCAN without spin–orbit coupling or phonons, as the bare bands' conductivity masses, averaged over each edge's carriers at 300 K", "program": "The DFT code and BoltzTraP2 26.3.1", "known_error": "In our tests against HSE06 with spin–orbit coupling, r²SCAN's mean masses were 8% off for the electrons of 12 semiconductors and 13% off for the holes of nine, which were mostly too light."}, "notes": ["A carrier's mass is the harmonic mean over directions.", "The distance to the next band is the least at one k-point, among the states within 0.1 eV of the edge.", "Spin–orbit coupling splits a degenerate valence top, and can make the holes' density-of-states mass lighter.", "Coordinates of k are in the reciprocal axes of the conventional cell.", "The remaining notes are on the crystal's structure and ground state.", "r²SCAN puts Cu's and Ag's filled d levels too high, so such a compound's gap is typically 0.6 to 1.1 eV too narrow, and can close."], "structure": {"cell": {"a": 6.658, "c": 19.115}, "sites": [["Y", "6c", 0, 0, 0.1665], ["Cu", "18f", 0.0001, 0.3389, 0.6237], ["S", "18f", -0.0002, 0.334, 0.0824]], "relaxed_in": "r²SCAN", "starting_structure": "a calculated one from the Materials Project"}, "values": {"electron_mass_mₑ": 0.84, "electron_masses_by_direction_mₑ": {"in the ab plane": 0.86, "along c": 0.8}, "electron_density_of_states_mass_mₑ": 2.1, "effective_density_of_conduction_states_at_300_K_per_cm3": 7.6e+19, "conduction_bottom_at": "zone-boundary point k = (0.5, 0, 0.5)", "distance_to_the_next_conduction_band_eV": 0.24, "hole_mass_mₑ": 0.7, "hole_masses_by_direction_mₑ": {"in the ab plane": 0.56, "along c": 1.4}, "hole_density_of_states_mass_mₑ": 1.3, "effective_density_of_valence_states_at_300_K_per_cm3": 3.6e+19, "valence_top_at": "Γ", "distance_to_the_next_valence_band_eV": 0.0}, "ground_state": {"method": "r²SCAN", "program": "dft", "energy_above_hull_meV_per_atom": 0, "magnetic_order": "none"}, "notes_on_the_results": {"notes": ["Two bands meet at the valence top.", "The remaining notes are on the crystal's structure and ground state.", "An estimate puts this formula's other structure higher. It rests on a stored DFT result in the DFT code's r²SCAN+rVV10, shifted by a fit to the scale of the DFT code's r²SCAN. Only the shift depends on a structure that a learned potential relaxed."]}, "run_times": {"this_property": ["r²SCAN single point with band energies (14 atoms, 50 k-points, bands at 43 k-points): 16 s on 4 vCPUs (AMD EPYC).", "r²SCAN single point with band energies, 5 runs (14 atoms, 50 k-points): from 13 s (bands at 215 k-points) to 34 s (bands at 320 k-points) on 16 vCPUs (AMD EPYC), summing to 1.9 min.", "BoltzTraP2, band interpolation and Boltzmann transport (14 atoms, 6 bands, 771 irreducible k-points): 36 s on 4 vCPUs (AMD EPYC).", "Together these used 34 vCPU-minutes."]}}